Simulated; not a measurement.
{"formula": "C7H16NPSi", "space_group": "P2_1/m", "property": "Bader charges", "method": {"name": "r²SCAN+rVV10, with Bader's analysis of the density", "program": "our DFT code", "known_error": "In our tests on over 100 crystals, our DFT code's and VASP's mean charges of an element differed by 0.01 e in the median, and by about 0.3 e at most, in perchlorates, where our DFT code's match a calculation with all the electrons."}, "notes": ["Sites are numbered by element in the order of the structure's list, and are given only where an element's atoms differ by 0.05 e or more.", "A Bader charge is not an oxidation state: in a salt it's usually smaller, and in an alloy it also counts how the atoms share the space.", "Our own script averages the atoms' charges, and gives any maximum of the density on a bond between two like atoms of a non-metal or metalloid to those atoms.", "The remaining notes are on the crystal's structure and ground state.", "In a crystal of molecules, the gap in r²SCAN+rVV10 was typically 35 to 45% narrower than by G₀W₀ in our tests."], "structure": {"cell": {"a": 7.105, "b": 9.715, "c": 7.958, "beta": 112.09}, "sites": [["N", "2e", 0.051, 0.25, 0.0957], ["H", "2e", 0.3664, 0.25, 0.1992], ["H", "2e", 0.796, 0.25, 0.4496], ["H", "4f", 0.1246, -0.0011, 0.3714], ["H", "4f", 0.1387, 0.1165, 0.8321], ["H", "4f", 0.2285, 0.0904, 0.5787], ["H", "4f", 0.2837, 0.6588, 0.7582], ["H", "4f", 0.2549, 0.0277, 0.0406], ["H", "4f", 0.3561, 0.0881, 0.4276], ["H", "4f", 0.4064, 0.1192, 0.9438], ["Si", "2e", 0.0642, 0.25, 0.3244], ["C", "2e", 0.2466, 0.25, 0.0638], ["C", "2e", 0.7982, 0.25, 0.3128], ["C", "2e", 0.8814, 0.25, 0.9538], ["C", "4f", 0.2056, 0.0923, 0.435], ["C", "4f", 0.263, 0.1198, 0.9648], ["P", "2e", 0.6801, 0.25, 0.7804]], "relaxed_in": "r²SCAN+rVV10", "starting_structure": "a measured one from the Crystallography Open Database"}, "values": {"mean_charges_e": {"N": -1.63, "H": 0.03, "Si": 2.99, "C": -0.37, "P": 0.83}, "charges_of_unlike_sites_e": {"C1": 0.34, "C2": -0.82, "C3": -0.43, "C4": -0.81, "C5": -0.04}, "mean_basin_volumes_Å3": {"N": 13.8, "H": 7.2, "Si": 4.3, "C": 12.4, "P": 31.4}}, "ground_state": {"method": "r²SCAN+rVV10", "program": "our DFT code", "energy_above_hull_meV_per_atom": 166, "magnetic_order": "none"}, "notes_on_the_results": {"notes": ["The remaining notes are on the crystal's structure and ground state.", "Its volume ends 7% smaller than in the measured structure from which it began. The calculation leaves out thermal and zero-point expansion."]}, "run_times": {"this_property": ["Our DFT code, r²SCAN+rVV10 single point with Bader charges (52 atoms, 90 k-points): 20 s on 16 vCPUs (AMD EPYC)."]}}